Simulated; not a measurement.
{"film": "amorphous Ga₂O₃", "defect": "one H in an oxygen vacancy", "method": "Plane-wave PAW DFT in VASP 6.6.1, with the potentials In_d, Ga_d_GW, Zn, O and H, at 450 eV, in a periodic amorphous cell of about 72 metal atoms, made self-consistent at the one k-point (¼, ¼, ¼). Each run begins with a rough one in PBEsol, which in a charged cell gives a BRMIX warning, as it starts from neutral atoms. Every run is a single point at a structure that r²SCAN relaxed in our DFT code, in a cell that a learned potential had quenched. A defect's structure is a minimum from a search about one site. It needn't be the lowest there, nor its charge the stable one. The cell has one defect for about 100 O, and a uniform background cancels any charge. Its O are matched to the perfect film's by the least movement, which also names any vacant site, and a distance from the defect is from the nearest of that site and its H. r²SCAN and LAK are meta-GGAs, and HSE06 is a screened hybrid. A quadrupole coupling, as NMR sees it, is C_Q = eQV_zz/h, where V_zz is the largest principal value in size of the electric field gradient at the nucleus, with the atoms at rest and no spin. η is that tensor's asymmetry, from 0 to 1, and near 1 the sign of C_Q means little. Q is 2.85783 for ²H, −25.58 for ¹⁷O, 772 for ¹¹⁵In, 107 for ⁷¹Ga and 122 for ⁶⁷Zn, in mb (Pyykkö, Mol. Phys. 116, 1328, 2018), the last good to 8%. The cores are frozen, so their polarisation is left out. The atoms described are any H, any hydroxyl's O, the nearest metal to any H on metal and, where electrons are trapped, the nearby metal or pair of metals whose spheres gain most s electrons in r²SCAN. Beside an H, those must also match the metals that hold the electrons in our DFT code. If that leaves no O or no metal, the most changed one is added, which is that within 4 Å whose 1s level the defect moves most, up or down. In, Ga and Zn count as bonded to O within 2.65, 2.35 and 2.5 Å, and to H within 2.45, 2.2 and 2.25, and H to O within 1.3.", "film's_making": "The film is modelled by 8 cubic, periodic and stoichiometric cells of 180 atoms, with no surface and no hydrogen of their own. A learned potential cooled each from a melt, at 10 K/ps from 1,900 to 700 K, at no pressure. r²SCAN relaxed the cells to zero pressure, though a cube keeps a shear stress of about 1 GPa, and aged them: it put a vacancy (neutral, and +2) or a proton at each O, or a hydride beside each metal atom, relaxed, undid that and relaxed again, and kept any form that was over 0.04 eV lower with no O–O or metal–metal bond. A wider search can still find lower ones. A sputtered or ALD film isn't made so, and its structure may differ.", "known_errors": "Against PySCF's r²SCAN with all electrons in 11 small molecules, the gradients at In, Ga and Zn were on average 10 to 12% too small with the usual potentials, and 2 to 4% with semicore ones, which free the next s and p shells. With either they were about 4% too small at O, and 3% too large at H. In four cells of amorphous InGaZnO₄, semicore potentials raised In's by 10%, Ga's by 9% and Zn's by 4%. No value here is corrected for that. In five defects' cells with the usual potentials, a cutoff of 600 eV or four k-points moved an element's in r²SCAN by under 1% on average. No larger cell was tried, and no second code has repeated a film.", "lab_check": "Against seven measured couplings of Zn, Ga and O in crystalline oxides and hydroxides, r²SCAN's median miss was 20%, which misses our bar of 15%, LAK's 20% and HSE06's 18%. r²SCAN's were 20 to 26% too small at three Ga, 43% at the one Zn, and up to 17% too large at three O. With semicore potentials, which we tried afterwards, its median miss was 18%. We found none at In or H, or in a film.", "series": "Quadrupole couplings: single H atoms in oxygen vacancies in amorphous Ga₂O₃", "cell": {"name": "cell 6, site 144", "atoms_with_no_defect": "Ga72 O108", "side_Å": 12.91, "film's_density_g/cm³": 5.26}, "charge": "+1", "hydrogen_is": "H on metal", "metals_about_the_vacant_site_in_the_perfect_film": "Ga3", "atoms_within_4_Å_of_the_defect_or_described_below,_by_their_numbers_in_this_cell,_xyz_in_Å": "the vacant site: 0.30 0.02 -0.37; H 179: 0.00 0.00 0.00; Ga 43: 0.50 -0.56 1.44; Ga 17: -0.58 1.77 -0.45; O 147: 1.33 1.93 -0.41; Ga 53: 1.95 0.95 -1.90; O 80: 0.90 -0.27 -2.84; O 143: -0.55 0.56 2.52; O 166: -2.31 0.99 -0.85; O 162: 0.98 -2.56 -0.81; O 163: -0.06 -2.25 1.61; Ga 57: 0.25 -1.94 -2.38; O 89: -0.63 2.18 -2.27; O 90: 2.25 -0.20 2.02; O 77: -1.13 2.98 0.90; O 176: -1.59 -1.93 -2.30; O 82: 3.52 0.22 -1.27; Ga 67: 3.71 0.09 0.69; Ga 8: -3.61 -0.13 -0.14; Ga 9: -1.21 2.28 2.66; Ga 37: -2.29 1.51 -2.73; O 79: -3.30 -1.91 0.59; Ga 33: 2.76 -3.01 -0.52; Ga 32: 2.62 3.11 0.38", "nuclei": [{"nucleus": "²H of atom 179", "is": "an H on metal", "neighbours_(and_how_many_O_each_metal_has)": "Ga at 1.62 Å (3 O), Ga at 1.92 Å (4 O); nearest O at 2.38 and 2.64 Å", "C_Q_MHz": {"r²SCAN": 0.071, "LAK": 0.074, "HSE06": 0.073}, "η": {"r²SCAN": 0.25, "LAK": 0.24, "HSE06": 0.26}}, {"nucleus": "¹⁷O of atom 147", "is": "the most changed O within 4 Å", "neighbours_(and_how_many_O_each_metal_has)": "Ga at 1.89 Å (4 O), Ga at 1.92 Å (4 O), Ga at 1.93 Å (5 O)", "from_the_defect_Å": 2.17, "in_the_perfect_film": "Ga at 1.84 Å (5 O), Ga at 1.89 Å (5 O), Ga at 1.96 Å (5 O)", "moved_from_there_Å": 0.39, "in_the_perfect_film_in_r²SCAN": {"C_Q_MHz": 5.98, "η": 0.32}, "C_Q_MHz": {"r²SCAN": 6.48, "LAK": 6.11, "HSE06": 6.66}, "η": {"r²SCAN": 0.13, "LAK": 0.14, "HSE06": 0.14}}, {"nucleus": "⁷¹Ga of atom 43", "is": "the nearest metal to an H on metal", "neighbours": "O at 1.79, 1.88 and 1.88 Å; H at 1.62 Å; nearest metal Ga at 3.09 Å", "from_the_defect_Å": 1.62, "in_the_perfect_film": "O at 1.79, 1.83, 1.89 and 1.91 Å; nearest metal Ga at 3.11 Å", "moved_from_there_Å": 0.13, "in_the_perfect_film_in_r²SCAN": {"C_Q_MHz": -19.8, "η": 0.92}, "C_Q_MHz": {"r²SCAN": 17.3, "LAK": 17.4, "HSE06": 18.0}, "η": {"r²SCAN": 0.88, "LAK": 0.88, "HSE06": 0.92}}], "other_atoms_within_4_Å": {"columns": "the atom (and its neighbours), its distance from the defect in Å, C_Q in MHz in the perfect film in r²SCAN, the same here in r²SCAN, LAK and HSE06, and η here in r²SCAN", "rows": ["Ga 17 (4 O and 1 H, was 5 O) 1.92 7.5 22.2 22.2 23.1 0.23", "Ga 53 (4 O, was 5 O) 2.43 -17.5 15.3 15.3 15.7 0.22", "O 80 (Ga3) 2.56 6.26 6.44 6.04 6.64 0.28", "O 143 (Ga3) 2.64 5.95 5.88 5.41 6.13 0.34", "O 166 (Ga3) 2.65 5.88 6.03 5.64 6.21 0.14", "O 162 (Ga3) 2.70 6.76 5.98 5.73 6.09 0.26", "O 163 (Ga2) 2.77 -4.63 4.65 -4.35 -4.86 1.00", "Ga 57 (4 O) 2.81 16.9 6.3 6.3 6.4 0.39", "O 89 (Ga3) 3.02 4.65 4.86 4.54 5.06 0.16", "O 90 (Ga3) 3.03 7.15 7.36 6.97 7.53 0.50", "O 77 (Ga3) 3.31 6.61 6.49 6.08 6.69 0.08", "O 176 (Ga3) 3.33 6.40 6.24 5.87 6.43 0.64", "O 82 (Ga3) 3.35 5.84 5.80 5.48 5.96 0.53", "Ga 67 (5 O) 3.58 15.1 -19.6 19.8 -20.4 1.00", "Ga 8 (4 O) 3.62 33.8 31.4 31.3 32.2 0.79", "Ga 9 (4 O) 3.70 -17.9 -16.2 -16.2 -16.9 0.53", "Ga 37 (4 O) 3.81 24.2 28.2 28.2 29.0 0.71", "O 79 (Ga3) 3.86 5.96 6.00 5.66 6.15 0.82", "Ga 33 (4 O) 3.90 -12.2 -11.0 -11.0 -11.4 0.64", "Ga 32 (5 O) 3.94 8.9 13.4 13.3 13.8 0.16"]}, "run_times": ["r²SCAN ground state, with core levels and field gradients, in VASP, 2 runs (180 atoms): 617 to 647 s each on 16 vCPUs (AMD EPYC).", "LAK ground state, with core levels and field gradients, in VASP (180 atoms): 845 s on 16 vCPUs (Intel Xeon).", "HSE06 ground state, with core levels and field gradients, in VASP (180 atoms): 2,077 s on 16 vCPUs (Intel Xeon)."]}